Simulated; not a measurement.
{"formula": "K2IrBr4Cl2", "space_group": "C2/m", "property": "effective masses", "method": {"name": "r²SCAN+rVV10 without spin–orbit coupling or phonons, as the bare bands' conductivity masses, averaged over each edge's carriers at 300 K", "program": "The DFT code and BoltzTraP2 26.3.1", "known_error": "Our tests don't cover masses that fail their checks, or that are from a gap under 0.1 eV."}, "notes": ["Carrier masses, by BoltzTraP2 on the DFT code's bands in r²SCAN+rVV10 without spin–orbit coupling, whose gap is 0.07 eV. They are averaged over the carriers in all of a band edge's valleys at 300 K, with one relaxation time, and over magnetic domains. The figures in these notes are only a guide, and aren't given as values.", "Values are capped at 50 mₑ. A heavier mass is only rough, and the interpolation's noise can make it far too light.", "The remaining notes are on the crystal's structure and ground state.", "The ground state's two gaps alone don't show whether spin–orbit coupling has inverted the bands.", "Without a U, the gap in r²SCAN+rVV10 of a compound with moments on an open d shell can be several times too narrow.", "The magnetic orders were compared without spin–orbit coupling, which is strong on Ir, and can change which is lowest.", "r²SCAN+rVV10 can choose the wrong magnetic order, or give one to a crystal that really has none."], "caution": "Some of these results are doubtful; see the notes after them.", "values": {"electron_mass_mₑ": null, "hole_mass_mₑ": null}, "structure": {"cell": {"a": 9.432, "b": 10.878, "c": 6.792, "beta": 134.12}, "sites": [["K", "4h", 0, 0.2341, 0.5], ["Ir", "2a", 0, 0, 0], ["Br", "4g", 0, 0.2304, 0], ["Br", "4i", 0.2996, 0, 0.4958], ["Cl", "4i", 0.194, 0, 0.9056]], "relaxed_in": "r²SCAN+rVV10", "starting_structure": "a calculated one, made by putting other elements into a structure from the Materials Project or the Crystallography Open Database and relaxing it with the learned potential PET-OMat"}, "ground_state": {"method": "r²SCAN+rVV10", "program": "dft", "energy_above_hull_meV_per_atom": 2, "magnetic_order": "antiferromagnetic", "kind_of_order_is_decided_in_this_method": false}, "notes_on_the_results": {"notes": ["Electrons: 0.42 mₑ at 2° from the normal to the bc plane, 34.5 at 2° from c and 200 along b, with a harmonic mean of 1.25. Their density-of-states mass, with all bands and valleys, is 4.61 mₑ. At the edge's own wavevector, the next band of its spin lies 2.25 eV higher. Among the states within 0.1 eV of the edge, that vertical distance falls to about 1.95 eV.", "Holes: 2.07 mₑ along b, 4.02 at 4° from a and 7.73 at 4° from the normal to the ab plane, with a harmonic mean of 3.49. Their density-of-states mass, with all bands and valleys, is 5.51 mₑ. At the edge's own wavevector, the next band of its spin lies 0.03 eV lower. Among the states within 0.1 eV of the edge, that vertical distance falls to zero.", "The magnetic cell is twice as large as the crystal's primitive cell. That folds the bands, so the next band can be the same one, brought from another wavevector.", "With a gap under 0.1 eV the masses are unsure, since a slight error in the levels could close it, or change a light mass greatly.", "The remaining notes are on the crystal's structure and ground state.", "The magnetic order is undecided, since the lowest states are too close to rank with confidence.", "Against the structure on which the magnetic orders were first compared, the lowest one's relaxation strains the crystal by up to 6.2% and shifts atoms by up to 0.35 Å."]}, "run_times": {"this_property": ["r²SCAN+rVV10 single point with band energies, 6 runs (18 atoms, 256 k-points, spin-polarised): from 42 s (bands at 1 k-point) to 3.3 min (bands at 320 k-points) on 16 vCPUs, summing to 8.2 min.", "BoltzTraP2, band interpolation and Boltzmann transport (18 atoms, 12 bands, 589 irreducible k-points): 7 s on 4 vCPUs (AMD EPYC).", "Together these used 2.2 vCPU-hours."]}}